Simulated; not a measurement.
{"formula": "Y2IrGa", "space_group": "P4/mmm", "property": "orbital make-up of the electronic states", "method": {"name": "r²SCAN, with Löwdin's projections of the states", "program": "our DFT code", "known_error": "In our tests on 61 crystals, our DFT code and VASP agreed within 0.05 eV on a centre and 1 point on a share nine times in ten, but another choice of orbitals often changes a share by 10 to 60% of itself, and typically moves a centre by 0.1 eV, or by 0.3 for an early metal's d and 0.7 for a metal's p."}, "notes": ["Our DFT code projects the states on free atoms' orbitals, made orthogonal by Löwdin's method, and our own script averages over energy, so counts and shares are approximate.", "A shell's centre is the mean energy of the middle 80% of its filled states, over all its element's atoms, and its marks are the means around their 10% and 90% points. Its count includes its share of the bonds, so a formally empty shell has one too.", "Energies are from the Fermi level, and states are counted down to −12 eV, or −17 for Y 4d, Ga 4s and Ga 4p. A shell may have gaps between its marks, so its centre is a mean and needn't be a level. Weight in a distant band can pull a mark far out, and the centre too.", "Densities of states are of both spins, and are converged to about 5%, except beside narrow peaks and in dips. Those at the Fermi level are averaged over about 0.1 eV, so beside a steep edge they take in its tail.", "The rest of the states lies in shells that aren't named, such as most elements' outer s, or in no orbital, as between the atoms. Most metals' empty p shells aren't projected on, so their neighbours' counts and shares take in part of that weight.", "The d shell of Y is wide enough to take in part of the neighbours' states, so its weight in the filled states and at the Fermi level can be too high.", "These states are calculated without spin–orbit coupling, which would split Ir 5d."], "values": {"filled_shells": {"Y 4d": {"electrons_per_atom": 2.1, "centre_eV": -2.5, "lower_mark_eV": -5.4, "upper_mark_eV": -0.6}, "Ir 5d": {"electrons_per_atom": 8.1, "centre_eV": -2.42, "lower_mark_eV": -3.3, "upper_mark_eV": -1.4}, "Ga 4s": {"electrons_per_atom": 1.2, "centre_eV": -6.62, "lower_mark_eV": -7.6, "upper_mark_eV": -3.5}, "Ga 4p": {"electrons_per_atom": 2.3, "centre_eV": -2.21, "lower_mark_eV": -4.5, "upper_mark_eV": -0.5}}, "states_at_the_fermi_level_per_eV_per_atom": 0.43, "mean_states_per_eV_per_atom_in_ranges_from_the_fermi_level": {"−1.5 to 0 eV": 0.54, "−0.3 to 0 eV": 0.44, "0 to 0.3 eV": 0.46, "0 to 1.5 eV": 0.59}, "shares_at_the_fermi_level_percent": {"Y 4d": 41, "Ir 5d": 27, "Ga 4p": 18, "Ga 4s": 2, "the rest": 11}, "states_at_the_fermi_level_per_eV_per_atom_of_its_element": {"Y 4d": 0.36, "Ir 5d": 0.47, "Ga 4s": 0.043, "Ga 4p": 0.31}}, "structure": {"cell": {"a": 4.894, "c": 3.534}, "sites": [["Y", "2e", 0, 0.5, 0.5], ["Ir", "1a", 0, 0, 0], ["Ga", "1c", 0.5, 0.5, 0]], "relaxed_in": "r²SCAN", "starting_structure": "a calculated one from the Alexandria database"}, "ground_state": {"method": "r²SCAN", "program": "our DFT code", "energy_above_hull_meV_per_atom": 108, "magnetic_order": "none"}, "notes_on_the_results": {"notes": ["Within 1.5 eV of the Fermi level the density of states, per eV and atom and averaged over about 0.1 eV, is highest (1.25) at the upper end of that range. Within 1.5 eV of the Fermi level it is lowest (0.37) at +0.55 eV.", "The remaining notes are on the crystal's structure and ground state.", "Another structure of this formula, one from Alexandria in space group P2_1/m, lies 72 meV per atom below the crystal."]}, "run_times": {"this_property": ["Our DFT code, r²SCAN single point with density of states (4 atoms, 490 k-points, 3,724-point k-mesh for the density of states): 43 s on 4 vCPUs (Intel Xeon)."]}}